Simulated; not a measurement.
{"formula": "BiMg2ScO6", "space_group": "R3", "property": "infrared spectrum", "method": {"name": "r²SCAN, from the harmonic vibrations at Γ and the Born charges", "program": "dft", "known_error": "In our tests of r²SCAN on 200 measured infrared and Raman lines of 41 crystals, half of the frequencies were within 1.6% and nine in ten within 7%, soft ones worst, but no intensity was compared with a measurement."}, "notes": ["By symmetry, the optical modes are 9A + 9E, seen in both Raman and infrared spectra.", "Only a few kinds of bond are examined in naming a mode's motion, so it may also stretch others.", "The lines are at their harmonic, transverse frequencies. Stability away from Γ wasn't calculated. Intensities are areas, averaged over directions and for a mole of the formula as it's written. A relative one has the largest as 100. Brackets give the direction of the field that is absorbed. Only the main shares of the kinetic energy are given.", "r²SCAN can greatly overstate the polar distortion of a salt of Pb or Bi, and the frequencies and the static permittivity may then be well off.", "The values leave out spin–orbit coupling.", "The remaining notes are on the crystal's structure and ground state.", "The gap in r²SCAN is typically 20 to 30% too narrow, by our tests."], "structure": {"cell": {"a": 5.294, "c": 14.24}, "sites": [["Bi", "3a", 0, 0, 0], ["Mg", "3a", 0, 0, 0.2075], ["Mg", "3a", 0, 0, 0.7069], ["Sc", "3a", 0, 0, 0.4955], ["O", "9b", 0.034, 0.6692, 0.7683], ["O", "9b", 0.0336, 0.3659, 0.2687]], "relaxed_in": "r²SCAN", "starting_structure": "a calculated one from the Alexandria database"}, "values": {"infrared_active_lines": 18, "strongest_line_cm-1": 450, "its_intensity_km_per_mol": 1668, "total_intensity_km_per_mol": 8168, "highest_polar_longitudinal_frequency_cm-1": 684, "lines": [{"frequency_cm-1": 194, "symmetry": "A (∥ c)", "relative_intensity": 2, "raman_active": true, "kinetic_energy": "Mg 36%, Bi 31%, Sc 17%"}, {"frequency_cm-1": 223, "symmetry": "E (⊥ c)", "relative_intensity": 8, "raman_active": true, "kinetic_energy": "Bi 36%, Sc 28%, Mg 19%"}, {"frequency_cm-1": 262, "symmetry": "A (∥ c)", "relative_intensity": 50, "raman_active": true, "kinetic_energy": "O 43%, Sc 43%"}, {"frequency_cm-1": 267, "symmetry": "E (⊥ c)", "relative_intensity": 32, "raman_active": true, "kinetic_energy": "O 76%, Mg 16%", "motion": "stretches Mg–O"}, {"frequency_cm-1": 284, "symmetry": "E (⊥ c)", "relative_intensity": 14, "raman_active": true, "kinetic_energy": "O 78%, Mg 16%"}, {"frequency_cm-1": 303, "symmetry": "A (∥ c)", "relative_intensity": 33, "raman_active": true, "kinetic_energy": "Mg 68%, O 30%", "motion": "stretches Mg–O"}, {"frequency_cm-1": 316, "symmetry": "E (⊥ c)", "relative_intensity": 8, "raman_active": true, "kinetic_energy": "Mg 38%, Sc 34%, O 26%"}, {"frequency_cm-1": 360, "symmetry": "A (∥ c)", "relative_intensity": 0, "raman_active": true, "kinetic_energy": "Mg 48%, O 33%", "motion": "stretches Mg–O"}, {"frequency_cm-1": 363, "symmetry": "E (⊥ c)", "relative_intensity": 50, "raman_active": true, "kinetic_energy": "Mg 47%, O 41%"}, {"frequency_cm-1": 397, "symmetry": "A (∥ c)", "relative_intensity": 4, "raman_active": true, "kinetic_energy": "O 70%"}, {"frequency_cm-1": 412, "symmetry": "E (⊥ c)", "relative_intensity": 73, "raman_active": true, "kinetic_energy": "O 58%, Mg 40%", "motion": "stretches Mg–O"}, {"frequency_cm-1": 440, "symmetry": "A (∥ c)", "relative_intensity": 21, "raman_active": true, "kinetic_energy": "O 92%", "motion": "stretches Mg–O"}, {"frequency_cm-1": 450, "symmetry": "E (⊥ c)", "relative_intensity": 100, "raman_active": true, "kinetic_energy": "O 87%", "motion": "stretches Mg–O"}, {"frequency_cm-1": 496, "symmetry": "A (∥ c)", "relative_intensity": 23, "raman_active": true, "kinetic_energy": "O 95%"}, {"frequency_cm-1": 507, "symmetry": "E (⊥ c)", "relative_intensity": 20, "raman_active": true, "kinetic_energy": "O 95%", "motion": "stretches Sc–O"}, {"frequency_cm-1": 535, "symmetry": "A (∥ c)", "relative_intensity": 29, "raman_active": true, "kinetic_energy": "O 97%"}, {"frequency_cm-1": 587, "symmetry": "E (⊥ c)", "relative_intensity": 22, "raman_active": true, "kinetic_energy": "O 97%"}, {"frequency_cm-1": 645, "symmetry": "A (∥ c)", "relative_intensity": 0, "raman_active": true, "kinetic_energy": "O 100%", "motion": "stretches Sc–O"}]}, "ground_state": {"method": "r²SCAN", "program": "dft", "energy_above_hull_meV_per_atom": 5, "magnetic_order": "none"}, "notes_on_the_results": {"notes": ["The Born charges, as means over directions and each element's atoms, are 4.70 for Bi, 2.07 for Mg, 4.19 for Sc and −2.17 for O. A line's dipole needn't follow from the mean Born charges, since their principal values run from −3.19 to −1.52 for O."]}, "run_times": {"this_property": ["r²SCAN DFPT Γ-point phonons, permittivity and Born charges with their ground state (10 atoms, 5×5×5 k-mesh, further k-points of its own for the field's response): 22 s on 16 vCPUs (AMD EPYC)."]}}